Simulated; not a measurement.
{"formula": "WS2", "space_group": "P6_3/mmc", "property": "point defect", "of": {"defect": "Ru on W's site"}, "method": {"name": "HSE06 supercell at one k-point, with the atoms relaxed from where r²SCAN+rVV10 left them after a search in PBEsol, and corrected for its size, with r²SCAN+rVV10's changes of energy in a larger supercell of 114 atoms", "program": "VASP 6.6.1, with our DFT code for the band gap and the permittivities, and pydefect 0.10.1 for the correction", "known_error": "Twelve levels of V to Ni in five semiconductors, none an oxide or halide, lay 0.2 eV too near the valence band on average and up to 0.75; those tests had no larger supercell, no relaxation in the hybrid and no 4d or 5d guest. This method failed a later check on impurities of many sorts, though it would have passed without the cases in Ge. It missed 11 of 52 measured levels, and we allowed at most a fifth. With each missed one put at a band edge, it was off by 17% of the gap on average, and a guess of mid-gap by 24%. That leaves out 54 more, which it hadn't settled or hadn't been run for. Of the 33 in hosts other than Ge it missed 2, and was off by 9%, against that guess's 24%."}, "notes": ["Charges from +2 to −4 were calculated, in a supercell of 54 atoms whose images lie 9.5 Å apart. There, at one mean-value k-point, away from Γ, VASP relaxed 29 defect structures with PBEsol, and then, with r²SCAN+rVV10, the best at each charge that the defect held. A relaxation stops, often at its first step in the second functional, once it is predicted to gain under 4 meV more in the first or 8 meV in the second, and that gain is counted. One that runs out of steps may have up to 50 meV left. The size correction (after Kumagai and Oba) uses a static permittivity of 5.4 to 13.3 by axis.", "Each charge's spin was chosen at a k-point that splits degenerate levels, and in PBEsol unless another came close there, so a higher one may be the true one. Only the nearest neighbours are listed, so longer bonds may be left out.", "The remaining notes are on the crystal's structure and ground state.", "The gap in r²SCAN+rVV10 is typically 20 to 30% too narrow, by our tests."], "structure": {"cell": {"a": 3.17, "c": 12.492}, "sites": [["W", "2c", "1/3", "2/3", 0.25], ["S", "4f", "1/3", "2/3", 0.6249]], "relaxed_in": "r²SCAN+rVV10", "starting_structure": "a measured one from the Crystallography Open Database"}, "values": {"host_band_gap_eV": 1.59, "stable_charges": [1, 0, -1], "transition_levels": [{"charges": "+1/0", "above_valence_band_eV": 0.35, "below_conduction_band_eV": 1.24}, {"charges": "0/-1", "above_valence_band_eV": 1.41, "below_conduction_band_eV": 0.18}], "capture_of_a_carrier": {"charge_before": 1, "captures": "electron", "zero_phonon_line_eV": 1.24, "relaxation_energy_eV": 0.2, "mean_phonon_energy_meV": 20, "huang_rhys_factor": 10.4, "classical_barrier_to_nonradiative_capture_eV": 1.31, "emission_peak_if_radiative_eV": 1.03, "emission_width_at_300_K_eV": 0.25}}, "ground_state": {"method": "r²SCAN+rVV10", "program": "our DFT code", "energy_above_hull_meV_per_atom": 0, "magnetic_order": "none"}, "notes_on_the_results": {"notes": ["VASP then relaxed the perfect cell and five of the defect's structures in HSE06, on the same lattice but without dispersion forces. The perfect cell's atoms moved by up to 0.02 Å, which gained 0.13 eV, and the defect's structures were given the same moves beforehand. The valence-band top is the perfect cell's highest level, moved by r²SCAN's step from its k-point to the true top. The gap of 1.59 eV is HSE06's by our DFT code on r²SCAN's structure, plus the 0.01 eV by which relaxing widened it at the cell's k-point. These values leave out spin–orbit coupling, which narrows the ground state's gap by 0.05 eV.", "With r²SCAN+rVV10, VASP also relaxed the states that are stable or nearly so in a larger supercell, of 114 atoms whose images lie 13.8 Å apart, and corrected them likewise. That changed their energies by +0.06 eV at +2, +0.09 eV at +1, +0.16 eV at 0, +0.12 eV at −1 and +0.11 eV at −2. HSE06 wasn't run in that cell, and its energies at those charges are given the same changes.", "As the Fermi level rises through the gap, the defect's charge goes from +1 to 0, then −1. (+1/0) lies 0.35 eV above the valence-band top and 1.24 eV below the conduction-band bottom. (0/−1) lies 1.41 eV above the valence-band top and 0.18 eV below the conduction-band bottom.", "Counting from the valence-band top, the study from r²SCAN+rVV10's energies, in HSE06's gap of 1.58 eV on r²SCAN's structure, has (+1/0) at 0.48 eV; (0/−1) at 1.36 eV.", "At a charge of −1, with one unpaired electron and 74% of the atoms' spin on two W and one Ru, it has 6 S at 2.32 to 2.39 Å, where W had 6 S at 2.40 Å, and lies 0.3 Å off the site. At a charge of 0, it has 6 S at 2.31 to 2.39 Å, where W had 6 S at 2.40 Å, and lies 0.3 Å off the site. At a charge of +1, with one unpaired electron and 80% of the atoms' spin on two W and one Ru, it has 6 S at 2.34 to 2.38 Å, where W had 6 S at 2.40 Å.", "At a charge of −2 it can rearrange, but the best such structure that was found misses being stable by 0.25 eV where it comes nearest: it has 5 S at 2.27 to 2.40 Å and 1 W at 2.76 Å, where W had 6 S at 2.40 Å (of which 1 S is now 3.20 Å away), and lies 0.5 Å off the site.", "The defect's own relaxation in HSE06 gained 0.00 eV at +2, 0.00 eV at +1, 0.01 eV at 0, 0.01 eV at −1 and 0.01 eV at −2.", "At a charge of +1 the defect can capture an electron from the conduction-band bottom, which frees 1.24 eV. The atoms then move, by 2.3 amu^½ Å in mass-weighted distance, and give 0.20 eV to phonons, so the emission peaks at 1.03 eV. By the forces that set off that motion, the phonons' mean energy is 20 meV, and so the Huang–Rhys factor is 10. That makes the band 0.15 eV wide at half its height in the cold, and 0.25 eV at 300 K. The two states' parabolas cross 1.3 eV up, which is the classical barrier to capture without light. Any error in HSE06's gap passes into these energies. Stiff modes rule the phonons' mean energy, so the Huang–Rhys factor is a lower bound. This isn't the light of a transition within Ru's own d or f shells, which wasn't calculated. In our one test, HSE06 put the emission of C in GaN 0.6 eV too low.", "Where Ru has a partly filled d or f shell, its levels are less sure, since its starting structures and spins come from semilocal functionals, and a hybrid too can misplace such a shell. Not every starting structure settled in the search for a distortion that traps a hole at a charge of −2, so a lower state at a charge of −1 may have been missed.", "The functionals r²SCAN+rVV10 and HSE06 agree that this defect can turn positive (a donor level) or negative (an acceptor level), and that it is stable at a charge of +1, 0 and −1. A level counts here however deep it is, and needn't dope the crystal. Of the levels that can be compared, (+1/0) differs most: r²SCAN+rVV10 and HSE06 put it 30% and 22% of the way up their gaps, and differ by 8% of the gap. These results aren't independent: the hybrid starts from r²SCAN+rVV10's structures and spins and tries no other charge, and r²SCAN+rVV10 takes HSE06's band edges. The defect wasn't calculated in DD-RSH-CAM.", "Across a series of dopants on W's site in this crystal, r²SCAN+rVV10, HSE06 and DD-RSH-CAM agree on the trend of the levels that all three give as values. Among 7 dopants, 22 pairs of those levels have the same charges and lie at least 5% of the gap apart in some functional, and all three put 22 of these pairs in the same order. That leaves out any level that one of them doesn't settle, on which they may agree less. On whether a dopant can turn positive, negative, both or neither anywhere in the gap, they agree for 7 of the 7 whose stable charges all three give."]}, "run_times": {"this_property": ["Our DFT code, r²SCAN single point, 2 runs (6 atoms): 5 s (98 k-points) and 5 s (432 k-points) on 4 vCPUs (AMD EPYC).", "Our DFT code, r²SCAN single point with band energies, 4 runs (6 atoms): from 4 s (98 k-points, bands at 7 k-points) to 5 s (98 k-points, bands at 21 k-points) on 4 vCPUs (AMD EPYC), summing to 18 s.", "Our DFT code, HSE06 single point with band energies (6 atoms, 243 k-points, bands at 4 k-points): 33 s on 16 vCPUs (AMD EPYC).", "Our DFT code, r²SCAN DFPT Γ-point phonons, permittivity and Born charges with their ground state (6 atoms, 243 k-points, further k-points of its own for the field's response): 18 s on 16 vCPUs (AMD EPYC).", "pydefect, finite-size charge corrections, 47 runs: 1 to 8 s each on 4 vCPUs (AMD EPYC), summing to 2.4 min.", "Its runs, timed or not, include those on the perfect crystal, and the semilocal search for the defect's structures."]}}